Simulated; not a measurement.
{"formula": "Eu2ZnGa", "space_group": "Fm-3m", "property": "plasma frequency and Fermi velocity", "method": {"name": "r²SCAN", "program": "The DFT code and BoltzTraP2 26.3.1", "known_error": "In our tests on 28 metals, its plasma frequencies missed the measured ones by 13% in the median and were mostly too high, most of all in the magnets Fe and FeSn, at 1.7 and 2.6 times the measured."}, "notes": ["BoltzTraP2 interpolated the bands from 655 irreducible k-points. The sums over the Fermi surface are at 300 K, without spin–orbit coupling, averaged over magnetic domains. The plasma frequency is Drude's, unscreened. All electrons are taken to have one mean free path λ, which isn't calculated. Correlations that make electrons heavier are left out.", "These are the figures of the magnetic order that is given, and can change much with that order.", "The remaining notes are on the crystal's structure and ground state.", "r²SCAN puts Eu's filled 4f levels too high, which narrows the gap of a compound of divalent Eu or closes it, and its volume can be 5% too small.", "r²SCAN can choose the wrong magnetic order in a metal."], "caution": "The crystal's structure or ground state is in some doubt; see the notes after the results.", "values": {"plasma_frequency_eV": 2.87, "rms_fermi_velocity_1e5_m_per_s": 3.32, "resistivity_times_mean_free_path_1e-16_ohm_m2": 23.1}, "structure": {"cell": {"a": 7.454}, "sites": [["Eu", "8c", 0.25, 0.25, 0.25], ["Zn", "4a", 0, 0, 0], ["Ga", "4b", 0.5, 0.5, 0.5]], "relaxed_in": "r²SCAN", "starting_structure": "a calculated one from the Materials Project"}, "ground_state": {"method": "r²SCAN", "program": "dft", "energy_above_hull_meV_per_atom": 3, "magnetic_order": "antiferromagnetic"}, "notes_on_the_results": {"notes": ["On their own k-mesh, these sums have 0.74 states per eV and atom at the Fermi level.", "The remaining notes are on the crystal's structure and ground state.", "In its magnetic order, a distortion strains the crystal by up to 0.7%, which is averaged out in the structure that is given."]}, "run_times": {"this_property": ["r²SCAN single point with band energies, 7 runs (8 atoms, 490 k-points, spin-polarised): from 17 s (bands at 105 k-points) to 63 s (bands at 655 k-points) on 16 vCPUs (Intel Xeon), summing to 3.7 min.", "BoltzTraP2, band interpolation and Boltzmann transport, 4 runs (8 atoms, 24 bands): from 7 s (50 irreducible k-points) to 21 s (655 irreducible k-points) on 4 vCPUs (AMD EPYC), summing to 51 s.", "Together these used 63 vCPU-minutes."]}}